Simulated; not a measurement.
{"material": "amorphous Al₀.₆P₀.₄O₁.₁₆N₀.₅ on GaN", "family": "amorphous insulators on GaN and silicon carbide", "design": {"channel": "GaN", "host": "Al", "guest": "P", "share": 0.4, "nitrogen": 0.3}, "what": "one periodic stack of amorphous Al₀.₆P₀.₄O₁.₁₆N₀.₅ and GaN(0001), with two interfaces", "formula": "Al29Ga120H18N146O61P19", "method": "Quenched from the melt with the learned potential PET-MAD, and partly relaxed in r²SCAN with the channel's inner planes held. The barriers use this stack's line-up, HSE06 edges for the channel, and dielectric-dependent PBE0 edges for the vibrating glass. The channel is two mirrored halves, whose backs are capped with hydrogen and face each other across a gap.", "check_against_measurements": {"summary": "Barriers for holes were compared with 18 photoemission values from three groups, mostly of simple oxides on GaN. A change of insulator within one group's values was 0.63 eV off, against 1.03 eV for predicting no change, but among the metal oxides alone it was hardly better than predicting no change. Barriers for electrons failed the same check (1.6 eV off, no better than no change), and oxynitrides, the interface's own dipole and the other properties are unchecked.", "properties": {"barrier for holes": {"bar": "missed, with an error in a change of 0.63 eV, where 0.5 was allowed and predicting no change gives 1.03", "least_change_taken_as_resolved": "0.65 eV"}}, "failed": {"barrier for electrons": "an error in a change of 1.63 eV, against a bar of 0.50 and 1.60 for predicting no change"}}, "known_limit": "Against 12 measured cases on GaN and SiC, ten of this method's conduction edges were within about 0.8 eV, as often high as low. MgO's was about 3 eV too low, and that of an oxide of Al and Ti 1.5 eV too high. So a change in the barrier for electrons between insulators was no better than predicting none.", "caveats": ["By our own rule, a cell is partly crystallised if its cations' strongest Bragg peak is over half a perfect crystal's. Glassy ones have 0.15 to 0.4 of it, and some lie between.", "The hybrid's gaps of these glasses can miss those of real films by about 2 eV either way. Silica's is 9.9 eV against a measured 8.9 (Afanas'ev and Stesmans, 2000), and MgO's barriers on GaN are 2.3 eV for holes and 0.1 for electrons, against a measured 1.2 and 2.8 (Supardan and colleagues, 2019)."], "against_photoemission": "This very pair wasn't compared. In the check's Al₂O₃ on GaN, the insulator's conduction edge over the channel's valence edge is 0.13 eV above the median of 3 series of measurements (whose values span 0.8 eV), and the barrier for holes is within 0.1 eV of the median of 2 series of measurements (whose values span 0.8 eV). In the check's Al₀.₆₄Ti₀.₃₆O₁.₆₈ on GaN, the insulator's conduction edge over the channel's valence edge is 1.55 eV above one group's measured value, and the barrier for holes is 0.66 eV above one group's measured value. Nitrogen moves the valence edge, and this design may miss by another amount.", "quench_ps": 13.8, "partly_crystallised": false, "strongest_bragg_peak_of_the_cations": 0.194, "barriers_ev": {"electrons": 3.771, "holes": -0.179}, "r2scan_gap_at_one_k_point_ev": 0.066, "largest_force_left_ev_angstrom": 0.088, "structure_from_learned_potential": {"lattice_angstrom": [[9.567, 5.524, 0.0], [-9.567, 5.524, 0.0], [0.0, 0.0, 47.076]], "sites_fractional": [["Ga", 0.0048, 0.5064, 0.5947], ["Ga", 0.1691, 0.8375, 0.596], ["Ga", 0.0026, 0.0055, 0.5961], ["Ga", 0.163, 0.3379, 0.5953], ["Ga", 0.3302, 0.6745, 0.5964], ["Ga", 0.3287, 0.1732, 0.5948], ["Ga", 0.5184, 0.507, 0.5962], ["Ga", 0.6592, 0.8315, 0.5973], ["Ga", 0.4982, 0.0064, 0.5939], ["Ga", 0.6746, 0.3377, 0.5981], ["Ga", 0.8391, 0.6714, 0.5933], ["Ga", 0.833, 0.172, 0.5962], ["N", 0.1697, 0.6746, 0.5807], ["N", 0.3306, 0.0078, 0.5818], ["N", 0.1653, 0.1722, 0.581], ["N", 0.3408, 0.5065, 0.5851], ["N", 0.5005, 0.8389, 0.5821], ["N", 0.503, 0.3322, 0.5831], ["N", 0.6735, 0.6757, 0.582], ["N", 0.8297, 0.0001, 0.585], ["N", 0.6663, 0.1711, 0.5823], ["N", 0.8346, 0.5029, 0.5819], ["N", 0.0031, 0.8389, 0.5824], ["N", 0.9965, 0.3352, 0.581], ["Ga", 0.1674, 0.6678, 0.5401], ["Ga", 0.3324, 0.0008, 0.5404], ["Ga", 0.1665, 0.1673, 0.5402], ["Ga", 0.3344, 0.501, 0.5418], ["Ga", 0.5001, 0.8337, 0.5407], ["Ga", 0.5007, 0.3326, 0.541], ["Ga", 0.6673, 0.668, 0.5403], ["Ga", 0.8326, 0.9999, 0.5417], ["Ga", 0.6669, 0.168, 0.5408], ["Ga", 0.8333, 0.4994, 0.5405], ["Ga", 0.0013, 0.8344, 0.5407], ["Ga", 0.9994, 0.3333, 0.5403], ["N", 0.0, 0.5, 0.5272], ["N", 0.1667, 0.8333, 0.5272], ["N", 0.0, 0.0, 0.5272], ["N", 0.1667, 0.3333, 0.5272], ["N", 0.3333, 0.6667, 0.5272], ["N", 0.3333, 0.1667, 0.5272], ["N", 0.5, 0.5, 0.5272], ["N", 0.6667, 0.8333, 0.5272], ["N", 0.5, 0.0, 0.5272], ["N", 0.6667, 0.3333, 0.5272], ["N", 0.8333, 0.6667, 0.5272], ["N", 0.8333, 0.1667, 0.5272], ["Ga", 0.0, 0.5, 0.4857], ["Ga", 0.1667, 0.8333, 0.4857], ["Ga", 0.0, 0.0, 0.4857], ["Ga", 0.1667, 0.3333, 0.4857], ["Ga", 0.3333, 0.6667, 0.4857], ["Ga", 0.3333, 0.1667, 0.4857], ["Ga", 0.5, 0.5, 0.4857], ["Ga", 0.6667, 0.8333, 0.4857], ["Ga", 0.5, 0.0, 0.4857], ["Ga", 0.6667, 0.3333, 0.4857], ["Ga", 0.8333, 0.6667, 0.4857], ["Ga", 0.8333, 0.1667, 0.4857], ["N", 0.1667, 0.6667, 0.4721], ["N", 0.3333, 1.0, 0.4721], ["N", 0.1667, 0.1667, 0.4721], ["N", 0.3333, 0.5, 0.4721], ["N", 0.5, 0.8333, 0.4721], ["N", 0.5, 0.3333, 0.4721], ["N", 0.6667, 0.6667, 0.4721], ["N", 0.8333, 1.0, 0.4721], ["N", 0.6667, 0.1667, 0.4721], ["N", 0.8333, 0.5, 0.4721], ["N", 0.0, 0.8333, 0.4721], ["N", 1.0, 0.3333, 0.4721], ["Ga", 0.1667, 0.6667, 0.4305], ["Ga", 0.3333, 1.0, 0.4305], ["Ga", 0.1667, 0.1667, 0.4305], ["Ga", 0.3333, 0.5, 0.4305], ["Ga", 0.5, 0.8333, 0.4305], ["Ga", 0.5, 0.3333, 0.4305], ["Ga", 0.6667, 0.6667, 0.4305], ["Ga", 0.8333, 1.0, 0.4305], ["Ga", 0.6667, 0.1667, 0.4305], ["Ga", 0.8333, 0.5, 0.4305], ["Ga", 0.0, 0.8333, 0.4305], ["Ga", 1.0, 0.3333, 0.4305], ["N", 0.0, 0.5, 0.4169], ["N", 0.1667, 0.8333, 0.4169], ["N", 0.0, 0.0, 0.4169], ["N", 0.1667, 0.3333, 0.4169], ["N", 0.3333, 0.6667, 0.4169], ["N", 0.3333, 0.1667, 0.4169], ["N", 0.5, 0.5, 0.4169], ["N", 0.6667, 0.8333, 0.4169], ["N", 0.5, 0.0, 0.4169], ["N", 0.6667, 0.3333, 0.4169], ["N", 0.8333, 0.6667, 0.4169], ["N", 0.8333, 0.1667, 0.4169], ["Ga", 0.0, 0.5, 0.3753], ["Ga", 0.1667, 0.8333, 0.3753], ["Ga", 0.0, 0.0, 0.3753], ["Ga", 0.1667, 0.3333, 0.3753], ["Ga", 0.3333, 0.6667, 0.3753], ["Ga", 0.3333, 0.1667, 0.3753], ["Ga", 0.5, 0.5, 0.3753], ["Ga", 0.6667, 0.8333, 0.3753], ["Ga", 0.5, 0.0, 0.3753], ["Ga", 0.6667, 0.3333, 0.3753], ["Ga", 0.8333, 0.6667, 0.3753], ["Ga", 0.8333, 0.1667, 0.3753], ["N", 0.1667, 0.6667, 0.3617], ["N", 0.3333, 1.0, 0.3617], ["N", 0.1667, 0.1667, 0.3617], ["N", 0.3333, 0.5, 0.3617], ["N", 0.5, 0.8333, 0.3617], ["N", 0.5, 0.3333, 0.3617], ["N", 0.6667, 0.6667, 0.3617], ["N", 0.8333, 1.0, 0.3617], ["N", 0.6667, 0.1667, 0.3617], ["N", 0.8333, 0.5, 0.3617], ["N", 0.0, 0.8333, 0.3617], ["N", 1.0, 0.3333, 0.3617], ["H", 0.3333, 1.0, 0.3401], ["H", 0.1667, 0.1667, 0.3401], ["H", 0.3333, 0.5, 0.3401], ["H", 0.5, 0.8333, 0.3401], ["H", 0.6667, 0.6667, 0.3401], ["H", 0.6667, 0.1667, 0.3401], ["H", 0.8333, 0.5, 0.3401], ["H", 0.0, 0.8333, 0.3401], ["H", 1.0, 0.3333, 0.3401], ["Ga", 0.0018, 0.5003, 0.0], ["Ga", 0.1791, 0.8343, 0.9999], ["Ga", 0.0115, 0.9956, 0.0007], ["Ga", 0.1626, 0.3328, 0.9997], ["Ga", 0.3411, 0.664, 0.9999], ["Ga", 0.3362, 0.1701, 0.0022], ["Ga", 0.5007, 0.4964, 0.0023], ["Ga", 0.6667, 0.8355, 0.0059], ["Ga", 0.5077, 0.0079, 0.9983], ["Ga", 0.6655, 0.3308, 0.0033], ["Ga", 0.8382, 0.6677, 0.0041], ["Ga", 0.8365, 0.1676, 0.9945], ["N", 0.1715, 0.6638, 0.0131], ["N", 0.3391, 0.0036, 0.0134], ["N", 0.1669, 0.1668, 0.0135], ["N", 0.3347, 0.497, 0.0137], ["N", 0.5028, 0.8386, 0.0149], ["N", 0.5016, 0.3336, 0.0167], ["N", 0.6689, 0.6683, 0.0135], ["N", 0.8409, 0.0009, 0.0106], ["N", 0.6738, 0.1663, 0.0129], ["N", 0.8341, 0.4993, 0.0139], ["N", 0.0087, 0.8303, 0.0152], ["N", 0.9931, 0.3307, 0.0137], ["Ga", 0.167, 0.666, 0.0549], ["Ga", 0.3344, 0.0004, 0.0551], ["Ga", 0.1671, 0.1676, 0.0553], ["Ga", 0.3326, 0.4994, 0.0553], ["Ga", 0.4987, 0.8342, 0.0561], ["Ga", 0.4999, 0.3329, 0.0569], ["Ga", 0.6663, 0.6659, 0.0564], ["Ga", 0.8361, 0.003, 0.0549], ["Ga", 0.6679, 0.1654, 0.0547], ["Ga", 0.834, 0.4991, 0.0559], ["Ga", 0.0024, 0.8338, 0.0562], ["Ga", 0.9983, 0.3326, 0.0547], ["N", 0.0, 0.5, 0.0688], ["N", 0.1667, 0.8333, 0.0688], ["N", 0.0, 0.0, 0.0688], ["N", 0.1667, 0.3333, 0.0688], ["N", 0.3333, 0.6667, 0.0688], ["N", 0.3333, 0.1667, 0.0688], ["N", 0.5, 0.5, 0.0688], ["N", 0.6667, 0.8333, 0.0688], ["N", 0.5, 0.0, 0.0688], ["N", 0.6667, 0.3333, 0.0688], ["N", 0.8333, 0.6667, 0.0688], ["N", 0.8333, 0.1667, 0.0688], ["Ga", 0.0, 0.5, 0.1103], ["Ga", 0.1667, 0.8333, 0.1103], ["Ga", 0.0, 0.0, 0.1103], ["Ga", 0.1667, 0.3333, 0.1103], ["Ga", 0.3333, 0.6667, 0.1103], ["Ga", 0.3333, 0.1667, 0.1103], ["Ga", 0.5, 0.5, 0.1103], ["Ga", 0.6667, 0.8333, 0.1103], ["Ga", 0.5, 0.0, 0.1103], ["Ga", 0.6667, 0.3333, 0.1103], ["Ga", 0.8333, 0.6667, 0.1103], ["Ga", 0.8333, 0.1667, 0.1103], ["N", 0.1667, 0.6667, 0.1239], ["N", 0.3333, 1.0, 0.1239], ["N", 0.1667, 0.1667, 0.1239], ["N", 0.3333, 0.5, 0.1239], ["N", 0.5, 0.8333, 0.1239], ["N", 0.5, 0.3333, 0.1239], ["N", 0.6667, 0.6667, 0.1239], ["N", 0.8333, 1.0, 0.1239], ["N", 0.6667, 0.1667, 0.1239], ["N", 0.8333, 0.5, 0.1239], ["N", 0.0, 0.8333, 0.1239], ["N", 1.0, 0.3333, 0.1239], ["Ga", 0.1667, 0.6667, 0.1655], ["Ga", 0.3333, 1.0, 0.1655], ["Ga", 0.1667, 0.1667, 0.1655], ["Ga", 0.3333, 0.5, 0.1655], ["Ga", 0.5, 0.8333, 0.1655], ["Ga", 0.5, 0.3333, 0.1655], ["Ga", 0.6667, 0.6667, 0.1655], ["Ga", 0.8333, 1.0, 0.1655], ["Ga", 0.6667, 0.1667, 0.1655], ["Ga", 0.8333, 0.5, 0.1655], ["Ga", 0.0, 0.8333, 0.1655], ["Ga", 1.0, 0.3333, 0.1655], ["N", 0.0, 0.5, 0.1791], ["N", 0.1667, 0.8333, 0.1791], ["N", 0.0, 0.0, 0.1791], ["N", 0.1667, 0.3333, 0.1791], ["N", 0.3333, 0.6667, 0.1791], ["N", 0.3333, 0.1667, 0.1791], ["N", 0.5, 0.5, 0.1791], ["N", 0.6667, 0.8333, 0.1791], ["N", 0.5, 0.0, 0.1791], ["N", 0.6667, 0.3333, 0.1791], ["N", 0.8333, 0.6667, 0.1791], ["N", 0.8333, 0.1667, 0.1791], ["Ga", 0.0, 0.5, 0.2207], ["Ga", 0.1667, 0.8333, 0.2207], ["Ga", 0.0, 0.0, 0.2207], ["Ga", 0.1667, 0.3333, 0.2207], ["Ga", 0.3333, 0.6667, 0.2207], ["Ga", 0.3333, 0.1667, 0.2207], ["Ga", 0.5, 0.5, 0.2207], ["Ga", 0.6667, 0.8333, 0.2207], ["Ga", 0.5, 0.0, 0.2207], ["Ga", 0.6667, 0.3333, 0.2207], ["Ga", 0.8333, 0.6667, 0.2207], ["Ga", 0.8333, 0.1667, 0.2207], ["N", 0.1667, 0.6667, 0.2343], ["N", 0.3333, 1.0, 0.2343], ["N", 0.1667, 0.1667, 0.2343], ["N", 0.3333, 0.5, 0.2343], ["N", 0.5, 0.8333, 0.2343], ["N", 0.5, 0.3333, 0.2343], ["N", 0.6667, 0.6667, 0.2343], ["N", 0.8333, 1.0, 0.2343], ["N", 0.6667, 0.1667, 0.2343], ["N", 0.8333, 0.5, 0.2343], ["N", 0.0, 0.8333, 0.2343], ["N", 1.0, 0.3333, 0.2343], ["H", 0.3333, 1.0, 0.2559], ["H", 0.1667, 0.1667, 0.2559], ["H", 0.3333, 0.5, 0.2559], ["H", 0.5, 0.8333, 0.2559], ["H", 0.6667, 0.6667, 0.2559], ["H", 0.6667, 0.1667, 0.2559], ["H", 0.8333, 0.5, 0.2559], ["H", 0.0, 0.8333, 0.2559], ["H", 1.0, 0.3333, 0.2559], ["N", 0.2029, 0.1, 0.8765], ["O", 0.7658, 0.0883, 0.8516], ["O", 0.5064, 0.2893, 0.7315], ["O", 0.7501, 0.4875, 0.7707], ["Al", 0.7509, 0.8162, 0.8201], ["O", 0.9623, 0.8205, 0.6866], ["P", 0.7792, 0.2604, 0.6575], ["N", 0.3687, 0.7896, 0.9178], ["O", 0.6013, 0.3736, 0.8742], ["O", 0.8637, 0.6653, 0.6346], ["Al", 0.307, 0.7175, 0.6972], ["O", 0.2563, 0.9997, 0.744], ["N", 0.6319, 0.6968, 0.8514], ["N", 0.1128, 0.2972, 0.634], ["Al", 0.3606, 0.0091, 0.8061], ["P", 0.7373, 0.5173, 0.6478], ["Al", 0.6546, 0.5317, 0.8534], ["O", 0.5013, 0.0827, 0.8308], ["Al", 0.9164, 0.787, 0.7687], ["N", 0.3493, 0.7313, 0.6369], ["O", 0.2195, 0.9801, 0.8293], ["O", 0.1241, 0.3376, 0.9635], ["Al", 0.6185, 0.6691, 0.7436], ["O", 0.2086, 0.5781, 0.8781], ["N", 0.6362, 0.4385, 0.8194], ["Al", 0.0912, 0.4331, 0.654], ["O", 0.958, 0.4081, 0.7738], ["Al", 0.6419, 0.8259, 0.8868], ["O", 0.0647, 0.9441, 0.964], ["O", 0.9709, 0.2303, 0.8194], ["O", 0.128, 0.2261, 0.77], ["N", 0.409, 0.718, 0.9624], ["Al", 0.8664, 0.0455, 0.9282], ["O", 0.2822, 0.5213, 0.7622], ["O", 0.1678, 0.5518, 0.6857], ["O", 0.5037, 0.3296, 0.9211], ["O", 0.9965, 0.1569, 0.8677], ["P", 0.4518, 0.3746, 0.7158], ["O", 0.5468, 0.5323, 0.7178], ["N", 0.0401, 0.0138, 0.636], ["O", 0.5205, 0.4748, 0.9636], ["Al", 0.9941, 0.3482, 0.9457], ["P", 0.1943, 0.4634, 0.8986], ["O", 0.8312, 0.8623, 0.8901], ["O", 0.8989, 0.9772, 0.8309], ["P", 0.1875, 0.9646, 0.8612], ["N", 0.6129, 0.8644, 0.8147], ["N", 0.7461, 0.3741, 0.6397], ["O", 0.2375, 0.8237, 0.9621], ["O", 0.0427, 0.3865, 0.9097], ["Al", 0.6548, 0.0953, 0.931], ["O", 0.8735, 0.6873, 0.9638], ["Al", 0.5979, 0.2573, 0.8095], ["O", 0.5625, 0.7148, 0.918], ["O", 0.7146, 0.1902, 0.8025], ["O", 0.601, 0.7661, 0.6365], ["N", 0.3785, 0.6079, 0.8232], ["Al", 0.8658, 0.653, 0.7076], ["P", 0.3334, 0.8718, 0.6468], ["N", 0.5948, 0.4885, 0.6333], ["O", 0.3856, 0.5291, 0.6497], ["N", 0.4911, 0.8155, 0.8646], ["O", 0.7513, 0.543, 0.6796], ["P", 0.1328, 0.1736, 0.6467], ["Al", 0.9283, 0.5352, 0.7603], ["Al", 0.3239, 0.7717, 0.8796], ["Al", 0.9031, 0.5761, 0.9372], ["Al", 0.1925, 0.3666, 0.7453], ["O", 0.6123, 0.1886, 0.9059], ["N", 0.9228, 0.3176, 0.676], ["Al", 0.6284, 0.0309, 0.8261], ["O", 0.7079, 0.9913, 0.9099], ["N", 0.183, 0.8471, 0.6371], ["N", 0.3084, 0.5166, 0.9222], ["O", 0.5575, 0.7859, 0.7489], ["O", 0.2996, 0.7623, 0.7327], ["Al", 0.8873, 0.9072, 0.7086], ["O", 0.6548, 0.1768, 0.6784], ["O", 0.1218, 0.183, 0.6792], ["N", 0.5074, 0.9972, 0.9574], ["O", 0.0494, 0.327, 0.722], ["N", 0.9651, 0.7665, 0.9179], ["Al", 0.9716, 0.1784, 0.6975], ["Al", 0.4609, 0.8653, 0.7522], ["Al", 0.2087, 0.8308, 0.7541], ["N", 0.5563, 0.5561, 0.7768], ["O", 0.8312, 0.0103, 0.6919], ["O", 0.8157, 0.6337, 0.8735], ["Al", 0.4309, 0.3952, 0.6526], ["O", 0.3593, 0.8867, 0.7811], ["P", 0.6408, 0.3409, 0.9033], ["N", 0.8103, 0.7531, 0.7334], ["O", 0.8372, 0.888, 0.9464], ["N", 0.7992, 0.7067, 0.7999], ["O", 0.5197, 0.036, 0.733], ["P", 0.4987, 0.3321, 0.9536], ["O", 0.9902, 0.9663, 0.7776], ["O", 0.0505, 0.5244, 0.6311], ["O", 0.0447, 0.1237, 0.9153], ["O", 0.4527, 0.1673, 0.7853], ["O", 0.2996, 0.2272, 0.637], ["O", 0.4588, 0.0021, 0.6326], ["N", 0.9379, 0.5494, 0.7212], ["P", 0.6817, 0.545, 0.7919], ["P", 0.1207, 0.1725, 0.8865], ["P", 0.4596, 0.6921, 0.6521], ["N", 0.0378, 0.7228, 0.7677], ["P", 0.9057, 0.1119, 0.8404], ["O", 0.7787, 0.1613, 0.6346], ["Al", 0.4264, 0.1266, 0.7484], ["O", 0.357, 0.2122, 0.9635], ["N", 0.3603, 0.8931, 0.6805], ["O", 0.9813, 0.4988, 0.9595], ["Al", 0.5201, 0.036, 0.6955], ["P", 0.9986, 0.0893, 0.7618], ["O", 0.2154, 0.3376, 0.8849], ["N", 0.7792, 0.4465, 0.9167], ["O", 0.0062, 0.0637, 0.7294], ["O", 0.2604, 0.8924, 0.8752], ["Al", 0.8841, 0.2487, 0.7884], ["Al", 0.0265, 0.8485, 0.6513], ["P", 0.9407, 0.8339, 0.9466], ["P", 0.3776, 0.846, 0.9499], ["N", 0.8324, 0.1696, 0.9522], ["Al", 0.4034, 0.5671, 0.7881], ["O", 0.4665, 0.7234, 0.684], ["O", 0.0251, 0.8486, 0.8639], ["P", 0.903, 0.7759, 0.8862], ["O", 0.8699, 0.105, 0.7679], ["O", 0.6192, 0.312, 0.965], ["Al", 0.0064, 0.4496, 0.7061], ["O", 0.4463, 0.3327, 0.6846], ["P", 0.4158, 0.6716, 0.929], ["P", 0.5087, 0.7337, 0.8368], ["O", 0.3055, 0.3313, 0.7256]]}, "structure_after_r2scan": {"lattice_angstrom": [[9.567, 5.524, 0.0], [-9.567, 5.524, 0.0], [0.0, 0.0, 47.076]], "sites_fractional": [["Ga", 0.0014, 0.5023, 0.5948], ["Ga", 0.1655, 0.834, 0.5963], ["Ga", 0.9992, 0.0009, 0.5961], ["Ga", 0.159, 0.3333, 0.5956], ["Ga", 0.3267, 0.6706, 0.5965], ["Ga", 0.3256, 0.17, 0.5951], ["Ga", 0.5143, 0.5029, 0.5966], ["Ga", 0.6552, 0.8273, 0.5977], ["Ga", 0.4947, 0.0026, 0.5943], ["Ga", 0.6709, 0.3333, 0.5984], ["Ga", 0.8352, 0.6666, 0.5937], ["Ga", 0.8296, 0.1681, 0.5965], ["N", 0.1666, 0.6711, 0.5807], ["N", 0.3273, 0.0044, 0.5819], ["N", 0.1622, 0.1684, 0.5809], ["N", 0.3376, 0.5031, 0.5849], ["N", 0.4976, 0.8357, 0.5822], ["N", 0.5, 0.3291, 0.5829], ["N", 0.6702, 0.6719, 0.5821], ["N", 0.8265, 0.9966, 0.585], ["N", 0.6628, 0.1673, 0.5823], ["N", 0.8314, 0.499, 0.5818], ["N", 0.9994, 0.8343, 0.5823], ["N", 0.9931, 0.3311, 0.581], ["Ga", 0.1671, 0.6675, 0.5403], ["Ga", 0.332, 0.0006, 0.5407], ["Ga", 0.1663, 0.167, 0.5403], ["Ga", 0.334, 0.5005, 0.5421], ["Ga", 0.4999, 0.8335, 0.5409], ["Ga", 0.5003, 0.3321, 0.5412], ["Ga", 0.6669, 0.6677, 0.5407], ["Ga", 0.832, 0.9995, 0.542], ["Ga", 0.6663, 0.1676, 0.541], ["Ga", 0.833, 0.499, 0.5407], ["Ga", 0.0007, 0.8338, 0.5408], ["Ga", 0.9989, 0.3328, 0.5404], ["N", 0.0, 0.5, 0.5272], ["N", 0.1667, 0.8333, 0.5272], ["N", 0.0, 0.0, 0.5272], ["N", 0.1667, 0.3333, 0.5272], ["N", 0.3333, 0.6667, 0.5272], ["N", 0.3333, 0.1667, 0.5272], ["N", 0.5, 0.5, 0.5272], ["N", 0.6667, 0.8333, 0.5272], ["N", 0.5, 0.0, 0.5272], ["N", 0.6667, 0.3333, 0.5272], ["N", 0.8333, 0.6667, 0.5272], ["N", 0.8333, 0.1667, 0.5272], ["Ga", 0.0, 0.5, 0.4857], ["Ga", 0.1667, 0.8333, 0.4857], ["Ga", 0.0, 0.0, 0.4857], ["Ga", 0.1667, 0.3333, 0.4857], ["Ga", 0.3333, 0.6667, 0.4857], ["Ga", 0.3333, 0.1667, 0.4857], ["Ga", 0.5, 0.5, 0.4857], ["Ga", 0.6667, 0.8333, 0.4857], ["Ga", 0.5, 0.0, 0.4857], ["Ga", 0.6667, 0.3333, 0.4857], ["Ga", 0.8333, 0.6667, 0.4857], ["Ga", 0.8333, 0.1667, 0.4857], ["N", 0.1667, 0.6667, 0.4721], ["N", 0.3333, 1.0, 0.4721], ["N", 0.1667, 0.1667, 0.4721], ["N", 0.3333, 0.5, 0.4721], ["N", 0.5, 0.8333, 0.4721], ["N", 0.5, 0.3333, 0.4721], ["N", 0.6667, 0.6667, 0.4721], ["N", 0.8333, 1.0, 0.4721], ["N", 0.6667, 0.1667, 0.4721], ["N", 0.8333, 0.5, 0.4721], ["N", 0.0, 0.8333, 0.4721], ["N", 1.0, 0.3333, 0.4721], ["Ga", 0.1667, 0.6667, 0.4305], ["Ga", 0.3333, 1.0, 0.4305], ["Ga", 0.1667, 0.1667, 0.4305], ["Ga", 0.3333, 0.5, 0.4305], ["Ga", 0.5, 0.8333, 0.4305], ["Ga", 0.5, 0.3333, 0.4305], ["Ga", 0.6667, 0.6667, 0.4305], ["Ga", 0.8333, 1.0, 0.4305], ["Ga", 0.6667, 0.1667, 0.4305], ["Ga", 0.8333, 0.5, 0.4305], ["Ga", 0.0, 0.8333, 0.4305], ["Ga", 1.0, 0.3333, 0.4305], ["N", 0.0, 0.5, 0.4169], ["N", 0.1667, 0.8333, 0.4169], ["N", 0.0, 0.0, 0.4169], ["N", 0.1667, 0.3333, 0.4169], ["N", 0.3333, 0.6667, 0.4169], ["N", 0.3333, 0.1667, 0.4169], ["N", 0.5, 0.5, 0.4169], ["N", 0.6667, 0.8333, 0.4169], ["N", 0.5, 0.0, 0.4169], ["N", 0.6667, 0.3333, 0.4169], ["N", 0.8333, 0.6667, 0.4169], ["N", 0.8333, 0.1667, 0.4169], ["Ga", 0.0, 0.5, 0.3753], ["Ga", 0.1667, 0.8333, 0.3753], ["Ga", 0.0, 0.0, 0.3753], ["Ga", 0.1667, 0.3333, 0.3753], ["Ga", 0.3333, 0.6667, 0.3753], ["Ga", 0.3333, 0.1667, 0.3753], ["Ga", 0.5, 0.5, 0.3753], ["Ga", 0.6667, 0.8333, 0.3753], ["Ga", 0.5, 0.0, 0.3753], ["Ga", 0.6667, 0.3333, 0.3753], ["Ga", 0.8333, 0.6667, 0.3753], ["Ga", 0.8333, 0.1667, 0.3753], ["N", 0.1667, 0.6667, 0.3617], ["N", 0.3333, 1.0, 0.3617], ["N", 0.1667, 0.1667, 0.3617], ["N", 0.3333, 0.5, 0.3617], ["N", 0.5, 0.8333, 0.3617], ["N", 0.5, 0.3333, 0.3617], ["N", 0.6667, 0.6667, 0.3617], ["N", 0.8333, 1.0, 0.3617], ["N", 0.6667, 0.1667, 0.3617], ["N", 0.8333, 0.5, 0.3617], ["N", 0.0, 0.8333, 0.3617], ["N", 1.0, 0.3333, 0.3617], ["H", 0.3333, 1.0, 0.3401], ["H", 0.1667, 0.1667, 0.3401], ["H", 0.3333, 0.5, 0.3401], ["H", 0.5, 0.8333, 0.3401], ["H", 0.6667, 0.6667, 0.3401], ["H", 0.6667, 0.1667, 0.3401], ["H", 0.8333, 0.5, 0.3401], ["H", 0.0, 0.8333, 0.3401], ["H", 1.0, 0.3333, 0.3401], ["Ga", 0.0019, 0.4994, 0.9996], ["Ga", 0.1789, 0.8336, 0.9995], ["Ga", 0.0112, 0.9947, 0.9999], ["Ga", 0.1612, 0.3305, 0.9991], ["Ga", 0.3416, 0.6641, 0.9999], ["Ga", 0.3366, 0.1697, 0.0016], ["Ga", 0.5005, 0.4959, 0.0019], ["Ga", 0.6654, 0.8342, 0.004], ["Ga", 0.5075, 0.0076, 0.9979], ["Ga", 0.666, 0.331, 0.0032], ["Ga", 0.838, 0.6669, 0.004], ["Ga", 0.8362, 0.1661, 0.9938], ["N", 0.1716, 0.6632, 0.0131], ["N", 0.3389, 0.0033, 0.0132], ["N", 0.1673, 0.1654, 0.0133], ["N", 0.3336, 0.4956, 0.0134], ["N", 0.503, 0.8387, 0.0148], ["N", 0.5015, 0.3332, 0.0165], ["N", 0.6685, 0.6678, 0.0134], ["N", 0.8406, 0.9997, 0.0104], ["N", 0.6737, 0.1661, 0.0127], ["N", 0.8349, 0.4991, 0.014], ["N", 0.0089, 0.8301, 0.015], ["N", 0.993, 0.3302, 0.0136], ["Ga", 0.1669, 0.6658, 0.0548], ["Ga", 0.3345, 0.0004, 0.0549], ["Ga", 0.167, 0.1673, 0.055], ["Ga", 0.3323, 0.4991, 0.055], ["Ga", 0.4992, 0.8345, 0.0558], ["Ga", 0.4998, 0.3329, 0.0567], ["Ga", 0.6662, 0.6663, 0.056], ["Ga", 0.8358, 0.0026, 0.0544], ["Ga", 0.6679, 0.1652, 0.0545], ["Ga", 0.8342, 0.4991, 0.0557], ["Ga", 0.0024, 0.8339, 0.056], ["Ga", 0.998, 0.3324, 0.0545], ["N", 0.0, 0.5, 0.0688], ["N", 0.1667, 0.8333, 0.0688], ["N", 0.0, 0.0, 0.0688], ["N", 0.1667, 0.3333, 0.0688], ["N", 0.3333, 0.6667, 0.0688], ["N", 0.3333, 0.1667, 0.0688], ["N", 0.5, 0.5, 0.0688], ["N", 0.6667, 0.8333, 0.0688], ["N", 0.5, 0.0, 0.0688], ["N", 0.6667, 0.3333, 0.0688], ["N", 0.8333, 0.6667, 0.0688], ["N", 0.8333, 0.1667, 0.0688], ["Ga", 0.0, 0.5, 0.1103], ["Ga", 0.1667, 0.8333, 0.1103], ["Ga", 0.0, 0.0, 0.1103], ["Ga", 0.1667, 0.3333, 0.1103], ["Ga", 0.3333, 0.6667, 0.1103], ["Ga", 0.3333, 0.1667, 0.1103], ["Ga", 0.5, 0.5, 0.1103], ["Ga", 0.6667, 0.8333, 0.1103], ["Ga", 0.5, 0.0, 0.1103], ["Ga", 0.6667, 0.3333, 0.1103], ["Ga", 0.8333, 0.6667, 0.1103], ["Ga", 0.8333, 0.1667, 0.1103], ["N", 0.1667, 0.6667, 0.1239], ["N", 0.3333, 1.0, 0.1239], ["N", 0.1667, 0.1667, 0.1239], ["N", 0.3333, 0.5, 0.1239], ["N", 0.5, 0.8333, 0.1239], ["N", 0.5, 0.3333, 0.1239], ["N", 0.6667, 0.6667, 0.1239], ["N", 0.8333, 1.0, 0.1239], ["N", 0.6667, 0.1667, 0.1239], ["N", 0.8333, 0.5, 0.1239], ["N", 0.0, 0.8333, 0.1239], ["N", 1.0, 0.3333, 0.1239], ["Ga", 0.1667, 0.6667, 0.1655], ["Ga", 0.3333, 1.0, 0.1655], ["Ga", 0.1667, 0.1667, 0.1655], ["Ga", 0.3333, 0.5, 0.1655], ["Ga", 0.5, 0.8333, 0.1655], ["Ga", 0.5, 0.3333, 0.1655], ["Ga", 0.6667, 0.6667, 0.1655], ["Ga", 0.8333, 1.0, 0.1655], ["Ga", 0.6667, 0.1667, 0.1655], ["Ga", 0.8333, 0.5, 0.1655], ["Ga", 0.0, 0.8333, 0.1655], ["Ga", 1.0, 0.3333, 0.1655], ["N", 0.0, 0.5, 0.1791], ["N", 0.1667, 0.8333, 0.1791], ["N", 0.0, 0.0, 0.1791], ["N", 0.1667, 0.3333, 0.1791], ["N", 0.3333, 0.6667, 0.1791], ["N", 0.3333, 0.1667, 0.1791], ["N", 0.5, 0.5, 0.1791], ["N", 0.6667, 0.8333, 0.1791], ["N", 0.5, 0.0, 0.1791], ["N", 0.6667, 0.3333, 0.1791], ["N", 0.8333, 0.6667, 0.1791], ["N", 0.8333, 0.1667, 0.1791], ["Ga", 0.0, 0.5, 0.2207], ["Ga", 0.1667, 0.8333, 0.2207], ["Ga", 0.0, 0.0, 0.2207], ["Ga", 0.1667, 0.3333, 0.2207], ["Ga", 0.3333, 0.6667, 0.2207], ["Ga", 0.3333, 0.1667, 0.2207], ["Ga", 0.5, 0.5, 0.2207], ["Ga", 0.6667, 0.8333, 0.2207], ["Ga", 0.5, 0.0, 0.2207], ["Ga", 0.6667, 0.3333, 0.2207], ["Ga", 0.8333, 0.6667, 0.2207], ["Ga", 0.8333, 0.1667, 0.2207], ["N", 0.1667, 0.6667, 0.2343], ["N", 0.3333, 1.0, 0.2343], ["N", 0.1667, 0.1667, 0.2343], ["N", 0.3333, 0.5, 0.2343], ["N", 0.5, 0.8333, 0.2343], ["N", 0.5, 0.3333, 0.2343], ["N", 0.6667, 0.6667, 0.2343], ["N", 0.8333, 1.0, 0.2343], ["N", 0.6667, 0.1667, 0.2343], ["N", 0.8333, 0.5, 0.2343], ["N", 0.0, 0.8333, 0.2343], ["N", 1.0, 0.3333, 0.2343], ["H", 0.3333, 1.0, 0.2559], ["H", 0.1667, 0.1667, 0.2559], ["H", 0.3333, 0.5, 0.2559], ["H", 0.5, 0.8333, 0.2559], ["H", 0.6667, 0.6667, 0.2559], ["H", 0.6667, 0.1667, 0.2559], ["H", 0.8333, 0.5, 0.2559], ["H", 0.0, 0.8333, 0.2559], ["H", 1.0, 0.3333, 0.2559], ["N", 0.2017, 0.0911, 0.8771], ["O", 0.7684, 0.0815, 0.8528], ["O", 0.4922, 0.2731, 0.7313], ["O", 0.74, 0.4777, 0.7706], ["Al", 0.7463, 0.8081, 0.8204], ["O", 0.9526, 0.8087, 0.6868], ["P", 0.7695, 0.2495, 0.6578], ["N", 0.3678, 0.7831, 0.9182], ["O", 0.602, 0.3684, 0.8741], ["O", 0.8557, 0.6563, 0.6345], ["Al", 0.2973, 0.7052, 0.6979], ["O", 0.2463, 0.9868, 0.7441], ["N", 0.6263, 0.6903, 0.8517], ["N", 0.104, 0.2881, 0.6339], ["Al", 0.3554, 0.9967, 0.8071], ["P", 0.7294, 0.5085, 0.6481], ["Al", 0.6506, 0.5255, 0.8529], ["O", 0.4943, 0.0713, 0.8321], ["Al", 0.9042, 0.773, 0.769], ["N", 0.3439, 0.7254, 0.6366], ["O", 0.2135, 0.9682, 0.83], ["O", 0.1107, 0.3178, 0.9633], ["Al", 0.6064, 0.6541, 0.744], ["O", 0.2161, 0.5701, 0.8791], ["N", 0.6266, 0.4269, 0.8195], ["Al", 0.08, 0.4219, 0.6546], ["O", 0.9446, 0.3926, 0.7722], ["Al", 0.6366, 0.8159, 0.8858], ["O", 0.0608, 0.9391, 0.9633], ["O", 0.9611, 0.215, 0.8173], ["O", 0.1162, 0.2104, 0.7697], ["N", 0.4159, 0.7188, 0.9627], ["Al", 0.8585, 0.0348, 0.9277], ["O", 0.2708, 0.5077, 0.7631], ["O", 0.1582, 0.5397, 0.6859], ["O", 0.5098, 0.3337, 0.921], ["O", 0.0141, 0.1662, 0.8643], ["P", 0.4392, 0.3609, 0.7161], ["O", 0.5356, 0.5183, 0.7177], ["N", 0.0358, 0.0059, 0.6357], ["O", 0.5181, 0.4742, 0.9633], ["Al", 0.9883, 0.3406, 0.9451], ["P", 0.1948, 0.4547, 0.9], ["O", 0.8264, 0.8557, 0.8903], ["O", 0.8965, 0.9667, 0.8318], ["P", 0.1826, 0.9542, 0.8618], ["N", 0.6106, 0.8582, 0.8144], ["N", 0.739, 0.3657, 0.6397], ["O", 0.2379, 0.8182, 0.9622], ["O", 0.0407, 0.3774, 0.9093], ["Al", 0.6509, 0.0893, 0.9303], ["O", 0.8713, 0.6808, 0.9639], ["Al", 0.589, 0.2452, 0.8107], ["O", 0.5545, 0.7012, 0.9167], ["O", 0.7063, 0.1795, 0.8039], ["O", 0.593, 0.7573, 0.6363], ["N", 0.3718, 0.6033, 0.8232], ["Al", 0.8555, 0.6401, 0.7082], ["P", 0.3266, 0.8638, 0.6472], ["N", 0.5872, 0.4793, 0.6332], ["O", 0.3793, 0.5212, 0.6487], ["N", 0.49, 0.8153, 0.8639], ["O", 0.7411, 0.5349, 0.6795], ["P", 0.126, 0.1657, 0.6468], ["Al", 0.9173, 0.5236, 0.7602], ["Al", 0.3228, 0.7649, 0.8797], ["Al", 0.9016, 0.5702, 0.9368], ["Al", 0.1817, 0.3541, 0.7461], ["O", 0.6073, 0.182, 0.9055], ["N", 0.9125, 0.3062, 0.676], ["Al", 0.623, 0.02, 0.8285], ["O", 0.6998, 0.9808, 0.9098], ["N", 0.1759, 0.839, 0.6372], ["N", 0.2999, 0.509, 0.9254], ["O", 0.545, 0.7711, 0.7481], ["O", 0.2891, 0.7512, 0.7331], ["Al", 0.8734, 0.8922, 0.7087], ["O", 0.643, 0.1637, 0.6779], ["O", 0.1154, 0.1744, 0.679], ["N", 0.5055, 0.9953, 0.9572], ["O", 0.0411, 0.3141, 0.7219], ["N", 0.9594, 0.7586, 0.9179], ["Al", 0.9642, 0.1632, 0.6984], ["Al", 0.4506, 0.8519, 0.753], ["Al", 0.1973, 0.8183, 0.7549], ["N", 0.5417, 0.5376, 0.7765], ["O", 0.8235, 0.9976, 0.6907], ["O", 0.8101, 0.627, 0.8735], ["Al", 0.4241, 0.3877, 0.653], ["O", 0.3494, 0.8743, 0.7816], ["P", 0.6431, 0.3365, 0.9029], ["N", 0.7984, 0.7392, 0.7334], ["O", 0.8304, 0.8786, 0.9467], ["N", 0.7854, 0.6939, 0.7998], ["O", 0.5107, 0.0243, 0.7337], ["P", 0.5017, 0.3336, 0.9534], ["O", 0.9727, 0.9521, 0.7773], ["O", 0.0458, 0.5154, 0.631], ["O", 0.0324, 0.112, 0.9136], ["O", 0.4447, 0.1543, 0.7862], ["O", 0.2929, 0.2216, 0.6365], ["O", 0.4495, 0.9943, 0.6325], ["N", 0.9242, 0.5336, 0.7209], ["P", 0.6695, 0.532, 0.7919], ["P", 0.1198, 0.1658, 0.8861], ["P", 0.4515, 0.6835, 0.652], ["N", 0.0261, 0.7106, 0.7679], ["P", 0.9049, 0.1037, 0.8398], ["O", 0.7691, 0.1526, 0.6342], ["Al", 0.4156, 0.1136, 0.7494], ["O", 0.3611, 0.2105, 0.963], ["N", 0.3536, 0.8825, 0.6808], ["O", 0.9819, 0.4947, 0.9592], ["Al", 0.5106, 0.0268, 0.6965], ["P", 0.9848, 0.076, 0.7614], ["O", 0.2204, 0.3305, 0.8874], ["N", 0.7851, 0.4372, 0.9158], ["O", 0.9938, 0.0505, 0.7289], ["O", 0.2521, 0.8793, 0.876], ["Al", 0.8699, 0.2354, 0.7877], ["Al", 0.0205, 0.8411, 0.6522], ["P", 0.9359, 0.8267, 0.9465], ["P", 0.3787, 0.8426, 0.9499], ["N", 0.8265, 0.1628, 0.9515], ["Al", 0.393, 0.553, 0.7888], ["O", 0.4567, 0.7114, 0.6839], ["O", 0.0195, 0.8406, 0.864], ["P", 0.8973, 0.7688, 0.8861], ["O", 0.8571, 0.0945, 0.7663], ["O", 0.6242, 0.3176, 0.965], ["Al", 0.9957, 0.4358, 0.7068], ["O", 0.4333, 0.3198, 0.6846], ["P", 0.4134, 0.6644, 0.9295], ["P", 0.5041, 0.7278, 0.8363], ["O", 0.293, 0.3192, 0.7255]]}, "definitions": "The barrier for holes is the channel's valence edge less the insulator's, and that for electrons is the insulator's conduction edge less the channel's. By our own rule, the glass's valence edge passes over one filled level for every 20 anions, which in oxides usually puts it 0.2 to 0.7 eV under the highest, and with nitrogen can put it further. Its conduction edge passes over up to as many empty levels that are spread over fewer than ten atoms.", "run_times": ["r²SCAN and HSE06 on the channel's crystal (4 atoms): 11 s on 16 vCPUs (Intel Xeon).", "melt, quench and vibrations of the glass with PET-MAD, 6 runs (119 atoms): 1,850 to 2,402 s each on 4 vCPUs (AMD EPYC).", "r²SCAN relaxation of the glass in the DFT code, with no result: 1,349 s on 16 vCPUs (Intel Xeon).", "r²SCAN relaxation of the glass in the DFT code, 5 runs (119 atoms): 199 to 255 s each on 16 vCPUs (AMD EPYC, Intel Xeon).", "levels of the glass in the DFT code, once with HSE06 and twice with dielectric-dependent PBE0, 5 runs (119 atoms): 127 to 495 s each on 16 vCPUs (AMD EPYC, Intel Xeon).", "melt and quench of the insulator on the channel with PET-MAD, 10 runs (303 atoms): 681 to 2,543 s each on 16 vCPUs (AMD EPYC, Intel Xeon).", "r²SCAN relaxation of the stack in the DFT code, 10 runs (393 atoms): 301 to 726 s each on 16 vCPUs (AMD EPYC, Intel Xeon)."]}